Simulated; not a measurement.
{"material": "A free film of polar orthorhombic (Pmn2₁) HfO2 with (011) faces, 5 layers of cations thick, at its crystal's own lattice, with 1 × (F⁻ added on the polarisation's positive face and O replaced by F on its negative one) in the cell", "series": ["A free film of polar orthorhombic (Pmn2₁) HfO2 with (011) faces, 5 layers of cations thick, at its crystal's own lattice. What changes is what cancels the polarisation's bound charge."], "method": "Plane-wave PAW DFT in VASP 6.6.1, with static nuclei and a 600 eV cutoff, on a neutral periodic film of Hf20O39F2 with 14 Å of vacuum and a dipole correction. It was cut from the crystal's r²SCAN+rVV10 structure (indexed on a cell of 3.406, 5.131 and 3.787 Å at 90.0°, 90.0° and 90.0°), with a face of 6.811 × 7.230 Å at 61.9°. Energies are on a 1×2 k-mesh that is shifted off Γ. Levels are on a 2×2 one with Γ, which can miss a band's edge, and so are HSE06's energies, as differences from r²SCAN+rVV10's. One-shot HSE06 is HSE06's energy and levels on r²SCAN+rVV10's orbitals, without self-consistency. There is no vibrational energy, substrate or electrode. The learned potential PET-MAD, with an electrostatic term of ours, relaxed 768 arrangements of a face on 1 cut of the crystal, with the inside held, and then 48 whole films. With its steps, r²SCAN+rVV10 relaxed 5 structures, and this is the lowest that keeps the phase. The others ended +0.07, -0.41, -0.56 and -0.83 eV from it. No larger cell was searched, and no other phase unless the film fell into it. Every atom was free, with no symmetry. The other functionals' values are single points on that structure and on its crystal's. By our own marks, a film keeps its phase if at most a twentieth of its middle layers' bonds break, as few are new, and as vectors they lie within 0.35 Å of the crystal's on average. A bond that moves by over 1.2 Å counts as broken.", "known_errors": ["We have no measured energy for this sort of ending.", "The crystals' ionisation energies in HSE06, one-shot or self-consistent, against 9 from photoemission on oxides and GaN: 7% off on average (our mark is 10%), and 3 are too large in size; the changes between them are 71% off (mark 50%), and 24 of 27 go the right way. This missed our marks.", "A search with twice the effort, from another seed, found a lower form, by over 0.02 J/m², in 3 of 34 films with an ending or moved ions that keep their phase. The largest gain was 0.09 J/m², or 8% of their mean surface energy.", "The records give the forms so found, but a film with no such start may have missed as much.", "In PBEsol, Quantum ESPRESSO's energies for each area differ from VASP's by 1.1% on average, in 82 of our bare films.", "On average over the 348 of our bare HfO2 films that had both, one-shot HSE06 differs from self-consistent HSE06 by 0.3% in the energy for each area, +0.05 eV (+0.6%) in the ionisation energy and +0.13 eV (+2.5%) in the gap.", "Another code, our DFT code, with its own PAW files, puts the polar, antipolar and tetragonal crystals' r²SCAN+rVV10 energies over the monoclinic's within 2.1 meV per cation of VASP's, and within 3.5%."], "doubts": ["Some of these results are doubtful; see the notes after them."], "thickness_at_the_crystal's_density_nm": 1.52, "r²SCAN+rVV10_phase": "Of the 50 bonds that its middle has as cut, it has broken 0, and it has made 0 new. As vectors they lie 0.05 Å from the crystal's. The coordination there is 6.7. So it keeps its phase. It is only metastable, as another film that was found lies 0.83 eV a cell (42 meV per cation) lower in r²SCAN+rVV10, at the same lattice. Of the 50 bonds that that one's middle has as cut, it has broken 11, and it has made 4 new. As vectors they lie 0.81 Å from the crystal's. The coordination there is 6.7. So it has left its phase, as it was cut. Of the compound's crystals that we calculated, each turned and strained to fit, the nearest to its middle is monoclinic (P2₁/c), with the atoms a root-mean-square 0.24 Å off, and the next is polar orthorhombic (Pca2₁), at 0.35 Å. That is no close fit.", "energies": {"about": "The film's energy over that of its crystal and the gases, for the area of its two faces, so it's their mean. The cell takes up 2 HF and gives off 1 H2O, as free molecules at 0 K.", "excess_energy_J_per_m2": {"r²SCAN+rVV10": 1.069, "r²SCAN": 0.83, "PBEsol": 0.793, "LDA": 0.979, "one-shot HSE06": 0.731, "spread_as_percent_of_the_main_value": 32}, "the_compound's_usual_phase": "monoclinic (P2₁/c)", "the_film's_energy_over_that_phase's_crystal_and_the_gases_meV_per_cation": {"r²SCAN+rVV10": 399.9, "r²SCAN": 350.2, "PBEsol": 330.1, "LDA": 366.3, "one-shot HSE06": 334.3}, "its_own_crystal's_part_of_that_meV_per_cation": {"r²SCAN+rVV10": 109.9, "r²SCAN": 125.0, "PBEsol": 115.1, "LDA": 101.0, "one-shot HSE06": 136.2}, "energy_of_the_change_from_the_bare_film_eV": {"for": "each pair of charges", "r²SCAN+rVV10": -0.775, "r²SCAN": -0.45, "PBEsol": -0.412, "LDA": -0.855, "one-shot HSE06": -0.006, "methods_agree_on_the_sign": "too close to tell"}}, "r²SCAN+rVV10_stress": {"about": "The film's stress beyond its crystal's, as the mean of its two faces. It's positive where a face would shrink, and x is along the cell's first axis.", "excess_stress_N_per_m": {"xx": 3.49, "yy": 2.31, "xy": 0.0}}, "r²SCAN+rVV10_polarisation": {"the_crystal's_bound_charge_by_formal_charges": "1.33 e on each face of the cell (49 μC/cm²), positive on the top", "opposite_charge_of_the_moved_ions_e": 1, "cations'_mean_shift_against_the_anions_along_x_y_and_the_normal_A": {"in_the_crystal": [0.0, -0.186, 0.253], "in_the_film's_middle": [0.0, -0.179, 0.21]}, "about_that_shift": "The film's is the crystal's, plus the mean change in each middle cation's offset from the centre of the 8 anions that are its nearest in the unstrained crystal. ", "that_shift_in_the_middle_along_the_crystal's_as_percent_of_it": 88}, "levels_eV": {"the_top's_vacuum_over_the_bottom's": {"r²SCAN+rVV10": 0.41, "r²SCAN": 0.42, "PBEsol": 0.41, "LDA": 0.38}, "about_the_edges": "Against the vacuum beside each face. The film's own edges are its last filled and first empty levels, wherever in the film they lie. The crystal's edges are those of the bulk, placed by the mean potential at the middle layers' cations, so they leave out surface states and confinement.", "the_film's_own_edges": {"r²SCAN+rVV10": {"top": {"ionisation_energy": 7.85, "electron_affinity": 3.99}, "bottom": {"ionisation_energy": 7.43, "electron_affinity": 3.57}, "gap": 3.86}, "one-shot HSE06": {"top": {"ionisation_energy": 8.59, "electron_affinity": 3.49}, "bottom": {"ionisation_energy": 8.18, "electron_affinity": 3.07}, "gap": 5.1}}, "the_crystal's_edges": {"r²SCAN+rVV10": {"top": {"ionisation_energy": 8.55, "electron_affinity": 4.18}, "bottom": {"ionisation_energy": 8.13, "electron_affinity": 3.77}, "gap": 4.37}, "one-shot HSE06": {"top": {"ionisation_energy": 9.31, "electron_affinity": 3.7}, "bottom": {"ionisation_energy": 8.89, "electron_affinity": 3.28}, "gap": 5.61}}}, "r²SCAN+rVV10_structure": {"about": "Coordinations are Hoppe's effective ones, with their weighted bond lengths. An anion's charge is Bader's, with its hydrogens'. A face's anions are those down to 1.2 Å under its outer layer of cations.", "space_group_within_0.05_A": "P1", "its_cut_leaves_two_like_faces": false, "the_crystal": {"coordination": 6.7, "bond_A": 2.128, "bader_charge_e": 2.66, "anions": ["4 O on 3 cations at 2.09 Å, -1.32 e", "4 O on 4 cations at 2.19 Å, -1.35 e"]}, "layers_of_cations_from_the_top": {"coordination": [5.9, 6.5, 6.7, 6.8, 6.2], "bond_A": [2.121, 2.117, 2.126, 2.13, 2.117], "bader_charge_e": [2.66, 2.66, 2.66, 2.66, 2.65]}, "spacings_between_them_A": [3.01, 3.04, 3.048, 3.046], "their_changes_from_the_crystal's_percent": [-1.2, -0.2, 0.0, 0.0], "each_face's_anions_and_any_foreign_ones_inside": {"top": ["1 F on 1 cation at 1.90 Å, -0.68 e", "6 O on 3 cations at 2.15 Å, -1.32 e", "2 O on 4 cations at 2.18 Å, -1.33 e"], "bottom": ["1 F on 2 cations at 2.12 Å, -0.76 e", "1 O on 2 cations at 1.97 Å, -1.23 e", "4 O on 3 cations at 2.13 Å, -1.32 e", "2 O on 4 cations at 2.17 Å, -1.33 e"]}, "cell_A": [[6.811, 0.0, 0.0], [3.406, 6.378, 0.0], [0.0, 0.0, 29.5]], "fractional_positions": {"F": "0.8427 0.3153 0.7624; 0.8888 0.7229 0.2376", "O": "0.9941 0.5495 0.7149; 0.4568 0.5496 0.7149; 0.0041 0.9922 0.7052; 0.4955 0.0093 0.7033; 0.6419 0.2492 0.6571; 0.1093 0.2491 0.6571; 0.6768 0.6470 0.6566; 0.1689 0.6626 0.6519; 0.8005 0.8895 0.6160; 0.3103 0.8895 0.6160; 0.3230 0.3541 0.5992; 0.8184 0.3638 0.5881; 0.5016 0.9973 0.5543; 0.0012 0.9980 0.5543; 0.4410 0.6143 0.5521; 0.9446 0.6151 0.5520; 0.6272 0.2405 0.5143; 0.1324 0.2413 0.5143; 0.1447 0.7118 0.4881; 0.6440 0.7112 0.4875; 0.8276 0.3456 0.4513; 0.3271 0.3460 0.4511; 0.7650 0.9713 0.4491; 0.2632 0.9730 0.4490; 0.4568 0.5873 0.4108; 0.9559 0.5882 0.4105; 0.9641 0.0687 0.3838; 0.4677 0.0684 0.3837; 0.1530 0.6998 0.3485; 0.6478 0.6997 0.3484; 0.0866 0.3271 0.3447; 0.5833 0.3340 0.3425; 0.2761 0.9481 0.3097; 0.7765 0.9478 0.3088; 0.2663 0.4411 0.2757; 0.7931 0.4410 0.2757; 0.9587 0.0762 0.2491; 0.4657 0.0763 0.2491; 0.3993 0.7019 0.2424", "Hf": "0.8189 0.3627 0.6987; 0.8321 0.8376 0.6858; 0.3306 0.8376 0.6858; 0.3152 0.3697 0.6805; 0.6525 0.6955 0.5874; 0.6614 0.1826 0.5858; 0.1565 0.1826 0.5857; 0.1487 0.7029 0.5837; 0.4765 0.0482 0.4843; 0.9749 0.0494 0.4836; 0.4855 0.5296 0.4814; 0.9847 0.5306 0.4812; 0.2993 0.4022 0.3805; 0.7989 0.4025 0.3804; 0.3089 0.8828 0.3788; 0.8091 0.8821 0.3774; 0.1320 0.2365 0.2764; 0.1248 0.7702 0.2762; 0.6056 0.7702 0.2762; 0.6317 0.2373 0.2752"}}, "notes_on_the_results": {"doubts": ["By formal charges, the crystal's polarisation and any moved ions leave over 11 μC/cm² on each face. So its energy and stress include those of the field and the changed polarisation throughout it, and aren't its faces' own.", "Any faces with which it leaves its phase are passed over, so its faces needn't be those that it has at other thicknesses.", "No barrier towards the lower film was calculated, so this one may only rest on a shoulder on the way there.", "The bare film leaves this phase, so the energy of the change from it includes that, and is only rough. "]}, "run_times": ["a crystal's r²SCAN+rVV10 relaxation in VASP, with steps from PET-MAD, 6 runs (12 atoms): 264 to 519 s each on 8 vCPUs (AMD EPYC).", "a search of the faces with the learned potential PET-MAD, 5 runs (60 to 61 atoms): 330 to 1,068 s each on 16 vCPUs (AMD EPYC, Intel Xeon).", "a film's r²SCAN+rVV10 relaxation in VASP, with steps from PET-MAD, 12 runs (60 to 61 atoms): 771 to 5,672 s each on 16 vCPUs (AMD EPYC, Intel Xeon).", "relaxations with the learned potential PET-MAD, 2 runs (60 to 61 atoms): 50 to 72 s each on 8 vCPUs (AMD EPYC).", "a film's single points in VASP, in r²SCAN+rVV10, r²SCAN, PBEsol and the LDA, with Bader's charges by critic2, 2 runs (60 to 61 atoms): 1,109 to 1,219 s each on 16 vCPUs (AMD EPYC, Intel Xeon).", "a film's one-shot HSE06 single point in VASP, after one in r²SCAN+rVV10, 2 runs (60 to 61 atoms): 1,177 to 1,343 s each on 16 vCPUs (AMD EPYC, Intel Xeon).", "a crystal's single points in VASP, in r²SCAN+rVV10, r²SCAN, PBEsol and the LDA, with Bader's charges by critic2, 2 runs (12 atoms): 158 to 302 s each on 8 vCPUs (AMD EPYC, Intel Xeon).", "a crystal's one-shot HSE06 single point in VASP, after one in r²SCAN+rVV10, 3 runs (12 atoms): 135 to 183 s each on 8 vCPUs (AMD EPYC).", "a crystal's r²SCAN+rVV10 relaxation in VASP, with steps from PET-MAD, 3 runs (12 to 24 atoms): 415 to 482 s each on 16 vCPUs (AMD EPYC).", "a crystal's single points in VASP, in r²SCAN+rVV10, r²SCAN, PBEsol and the LDA, with Bader's charges by critic2 (12 atoms): 176 s on 16 vCPUs (AMD EPYC).", "a molecule's r²SCAN+rVV10 relaxation in VASP, and its single points in the other functionals, 2 runs (2 to 3 atoms): 457 to 496 s each on 16 vCPUs (AMD EPYC)."]}